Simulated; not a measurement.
{"formula": "Ba3Bi4", "space_group": "Fdd2", "property": "electric field gradients and quadrupole couplings", "method": {"name": "r²SCAN+rVV10", "program": "dft", "known_error": "In our tests on 74 crystals, 83 quadrupole couplings of various elements lay typically 10% from the measured ones, and within 25% four times in five, though small ones can be far off."}, "notes": ["The gradients are for atoms at rest. Vzz is the tensor's principal value of largest size. A coupling is the size of eQVzz/h, for the isotope's tabulated quadrupole moment Q (Stone, IAEA, INDC(NDS)-0833, 2021, and for Bi arXiv:2503.19488). A site's number counts its element's sites in the structure's order. The gradients are calculated with harder PAW data than usual, which can change the gradients at elements other than Bi by about a tenth.", "Spin–orbit coupling is left out, which can move the gradients at and beside Bi. In our tests it moved some heavy elements' by next to nothing, and Bi's in Bi₂Se₃ by over half.", "The remaining notes are on the crystal's structure and ground state.", "Without spin–orbit coupling, the gap in r²SCAN+rVV10 of a compound of Pb, Bi or Po can be far wider than the real one, as it is in PbTe and Bi₂Te₃.", "With spin–orbit coupling a gap in r²SCAN+rVV10 is usually too narrow, so it needn't be nearer the real one than the gap without."], "caution": "Some of these results are doubtful; see the notes after them.", "structure": {"cell": {"a": 16.845, "b": 20.45, "c": 6.748}, "sites": [["Ba", "8a", 0, 0, 0], ["Ba", "16b", 0.0069, 0.1648, 0.4512], ["Bi", "16b", 0.0787, 0.3314, 0.4553], ["Bi", "16b", 0.0916, 0.4931, 0.0064]], "relaxed_in": "r²SCAN+rVV10", "starting_structure": "a guess, made by putting other elements into another crystal's structure, and relaxing or resizing it with learned potentials"}, "values": {"sites": {"Ba1": {"Vzz_1e21_V_per_m2": 4.13, "asymmetry": 0.77, "isotope": "137Ba", "quadrupole_coupling_size_MHz": 23.6, "highest_NQR_line_MHz": 12.9}, "Ba2": {"Vzz_1e21_V_per_m2": -3.13, "asymmetry": 0.81, "isotope": "137Ba", "quadrupole_coupling_size_MHz": 17.9, "highest_NQR_line_MHz": 9.86}, "Bi1": {"Vzz_1e21_V_per_m2": 98.8, "asymmetry": 0.18, "Vzz_axis": "towards a neighbouring Bi", "isotope": "209Bi", "quadrupole_coupling_size_MHz": 1008, "highest_NQR_line_MHz": 168}, "Bi2": {"Vzz_1e21_V_per_m2": -96.0, "asymmetry": 0.23, "Vzz_axis": "at 89° to its shortest bond (to Bi)", "isotope": "209Bi", "quadrupole_coupling_size_MHz": 980, "highest_NQR_line_MHz": 163}}}, "ground_state": {"method": "r²SCAN+rVV10", "program": "dft", "energy_above_hull_meV_per_atom": 21, "magnetic_order": "none"}, "notes_on_the_results": {"notes": ["By Löwdin's projections, Bi1's p orbital along the axis of Vzz holds 0.91 electrons, and the two across it 1.39 each on average; Bi2's p orbital along the axis of Vzz holds 1.44 electrons, and the two across it 0.98 each on average. These counts move charge from anions to cations, so they compare only between sites with like neighbours, and to about 0.03 electron. In our tests such counts followed large changes of a gradient, but not always those of about 10%.", "Where the asymmetry is near 1, Vzz's sign and axis say little.", "The remaining notes are on the crystal's structure and ground state.", "Another structure of this formula, one from Alexandria in space group Cmcm, lies 7 meV per atom below the crystal.", "Spin–orbit coupling takes the ground state's density of states at the Fermi level from 0.00 to 0.04 per eV per atom."]}, "run_times": {"this_property": ["r²SCAN+rVV10 single point with electric field gradients (14 atoms, 81 k-points, 800 eV cutoff): 1.9 min on 16 vCPUs (Intel Xeon).", "r²SCAN+rVV10 single point (14 atoms, 81 k-points): 38 s on 16 vCPUs (Intel Xeon).", "Together these used 41 vCPU-minutes."]}}